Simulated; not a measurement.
{"formula": "PdTe2", "space_group": "Cmce", "property": "surface energy and work function", "of": {"face": "(1 1 1)", "termination": "Te, with Te at 0.83 Å and 2 Pd at 1.51 Å beneath it as cut"}, "method": {"name": "r²SCAN+rVV10 on a slab", "program": "dft", "known_error": "In our r²SCAN tests, work functions were 0.2 eV too low on average and up to 0.7 (37 faces of 16 crystals), and five elements' mean surface energies within 21% of measurement; compounds' are untested."}, "notes": ["The surface stress is rough: in our test on one face of a metal, it went from 0.8 to 1.9 N/m with the mesh and the thickness.", "Layers, chains or molecules can stay where the learned potential left them, with forces under the limit, so the outer atoms' moves are unsure.", "The cut breaks 8.6 Pd–Te (2.72 Å) bonds per nm², for the two new faces together.", "The slab is bare and stoichiometric. A learned potential (PET-OMat) chose its cut and starting positions, from which r²SCAN+rVV10 relaxed it. A reconstruction may have been missed, and no other thickness was tried.", "The values leave out spin–orbit coupling."], "structure": {"cell": {"a": 4.021, "b": 6.96, "c": 11.028}, "sites": [["Pd", "4a", 0, 0, 0], ["Te", "8f", 0, 0.1714, 0.3744]], "relaxed_in": "r²SCAN+rVV10", "starting_structure": "a calculated one from the Alexandria database", "slab": {"atoms": 30, "thickness_A": 16.6, "surface_cell": {"a": 4.02, "b": 11.74, "gamma": 80.1}}}, "values": {"surface_energy_J_per_m2": 0.63, "work_function_eV": 4.88, "tensile_surface_stress_averaged_over_directions_N_per_m": 0.5, "outer_atoms_move_out_from_slab_middle_A": {"Te": -0.07}}, "ground_state": {"method": "r²SCAN+rVV10", "program": "dft", "energy_above_hull_meV_per_atom": 37, "magnetic_order": "none"}, "notes_on_the_results": {"notes": ["The remaining notes are on the crystal's structure and ground state.", "The crystal lies 37 meV per atom above another structure of this formula, a measured one (COD 2004955) in space group P-3m1."]}, "run_times": {"this_property": ["The learned potential PET-OMat, first guess at the structure, which DFT may not use (6 atoms): 8 s on 4 vCPUs (AMD EPYC).", "The learned potential PET-OMat, screening and relaxations of candidate slabs, 3 runs (at most 112 atoms): from 42 s (1 face) to 3.5 min (14 faces) on 16 vCPUs (AMD EPYC), summing to 5.2 min.", "r²SCAN+rVV10 relaxation in a fixed cell, 3 runs (cell with vacuum): from 8 s (6 atoms, 81 k-points, 4 steps) to 2.9 min (30 atoms, 36 k-points, 7 steps) on 16 vCPUs, summing to 4.1 min.", "r²SCAN+rVV10 single point (6 atoms, 196 k-points, cell with vacuum): 30 s on 4 vCPUs (Intel Xeon).", "r²SCAN+rVV10 single point, 5 runs: from 8 s (6 atoms, 1,176 k-points) to 2.3 min (30 atoms, 70 k-points, cell with vacuum) on 16 vCPUs, summing to 4.3 min.", "Together these used 3.7 vCPU-hours.", "These runs were for 3 cuts of its faces together."]}}